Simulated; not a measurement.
{"formula": "Cs2Li2PaSe4", "space_group": "C2/m", "property": "orbital make-up of the electronic states", "method": {"name": "r²SCAN+rVV10, with Löwdin's projections of the states", "program": "our DFT code", "known_error": "In our tests on 61 crystals, our DFT code and VASP agreed within 0.05 eV on a centre and 1 point on a share nine times in ten, but another choice of orbitals often changes a share by 10 to 60% of itself, and typically moves a centre by 0.1 eV, or by 0.3 for an early metal's d and 0.7 for a metal's p."}, "notes": ["Our DFT code projects the states on free atoms' orbitals, made orthogonal by Löwdin's method, and our own script averages over energy, so counts and shares are approximate.", "A shell's centre is the mean energy of the middle 80% of its filled states, over all its element's atoms, and its marks are the means around their 10% and 90% points. Its count includes its share of the bonds, so a formally empty shell has one too.", "Energies are from the valence-band top, and states are counted down to −12 eV, or −17 for Cs 5p, Pa 6d and Se 4p. A shell may have gaps between its marks, so its centre is a mean and needn't be a level. Weight in a distant band can pull a mark far out, and the centre too.", "In reality the 5f states of Pa are much changed by spin–orbit coupling and by correlation, which are left out, so their figures are only a rough guide.", "The shares of the highest filled and the lowest empty state are means over any states that are degenerate with them. Those within 0.3 eV can differ, since a flatter band nearby can outweigh that state.", "The rest of the states lies in shells that aren't named, such as most elements' outer s, or in no orbital, as between the atoms. Most metals' empty p shells aren't projected on, so their neighbours' counts and shares take in part of that weight.", "The empty d shell of Cs isn't projected on, so the other atoms' shares take in part of that weight.", "The d shell of Pa is wide enough to take in part of the neighbours' states, so its weight in the filled states can be too high.", "These states are calculated without spin–orbit coupling, which would split Cs 5p and Se 4p.", "The remaining notes are on the crystal's structure and ground state.", "Few compounds of Pa have been made, so a missing competing phase is likelier than usual.", "A partly filled 5f shell has several states in r²SCAN, and a calculation can end in one that is up to 0.1 eV per atom above the lowest, with another gap and another ranking of the magnetic orders.", "r²SCAN puts the filled 5f levels of protactinium too high and the empty ones too low, so the real gap may be much wider than r²SCAN's.", "With spin–orbit coupling a gap in r²SCAN+rVV10 is usually too narrow, so it needn't be nearer the real one than the gap without.", "r²SCAN+rVV10 can choose the wrong magnetic order, or give one to a crystal that really has none."], "caution": "The crystal's structure or ground state is in some doubt; see the notes after the results.", "structure": {"cell": {"a": 15.706, "b": 4.332, "c": 8.205, "beta": 108.75}, "sites": [["Cs", "4i", 0.1397, 0, 0.563], ["Li", "4i", 0.319, 0, 0.0139], ["Pa", "2a", 0, 0, 0], ["Se", "4i", 0.191, 0, 0.1529], ["Se", "4i", 0.4823, 0, 0.223]], "relaxed_in": "r²SCAN+rVV10", "starting_structure": "a calculated one from the Alexandria database"}, "values": {"filled_shells": {"Cs 5p": {"electrons_per_atom": 6.0, "centre_eV": -9.54, "lower_mark_eV": -9.8, "upper_mark_eV": -9.3}, "Pa 6d": {"electrons_per_atom": 2.4, "centre_eV": null, "lower_mark_eV": null, "upper_mark_eV": -2.7}, "Pa 5f": {"electrons_per_atom": 1.8, "centre_eV": -0.99, "lower_mark_eV": -2.7, "upper_mark_eV": 0.0}, "Se 4p": {"electrons_per_atom": 4.9, "centre_eV": -2.81, "lower_mark_eV": -3.9, "upper_mark_eV": -2.0}}, "shares_within_0.3_eV_of_the_valence_band_top_percent": {"Pa 5f": 99}, "shares_within_0.3_eV_of_the_conduction_band_bottom_percent": {"Pa 5f": 77, "Pa 6d": 12, "Se 4p": 5, "the rest": 6}, "shares_of_the_highest_filled_state_percent": {"Pa 5f": 99, "Se 4p": 1}, "shares_of_the_lowest_empty_state_percent": {"Pa 5f": 75, "Pa 6d": 16, "Se 4p": 4, "the rest": 5}}, "ground_state": {"method": "r²SCAN+rVV10", "program": "our DFT code", "energy_above_hull_meV_per_atom": 0, "magnetic_order": "antiferromagnetic"}, "notes_on_the_results": {"notes": ["Part of Pa 6d lies far down, among the s bands, which pull its lower mark down to −13.0 eV, and can pull its centre too, which comes out at −4.68 eV, so neither is given as a value.", "The highest energy at which Cs 5p holds most of the states is −9.23 eV, and the next band begins 4.85 eV above that.", "The remaining notes are on the crystal's structure and ground state.", "The ground state's moments on protactinium are the spins alone, without the orbital moments that spin–orbit coupling brings. The real moments on protactinium, and their order, may be quite different, or they may vanish."]}, "run_times": {"this_property": ["Our DFT code, r²SCAN+rVV10 single point with density of states (18 atoms, 4×4×4 k-mesh, 448-point k-mesh for the density of states, spin-polarised): 6.0 min on 16 vCPUs (Intel Xeon)."]}}